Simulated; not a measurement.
{"formula": "CdGe0.5Si0.5P2", "space_group": "I-42d", "property": "random alloy", "of": {"alloy": "CdGe1-xSixP2", "x": 0.5}, "method": {"name": "r²SCAN on a special quasirandom cell of 128 atoms, at 0 K and without the entropy of mixing; the gap is HSE06's without spin–orbit coupling, self-consistent on one k-point, plus what a dense mesh adds in the end members, and with degenerate band edges averaged", "program": "The DFT code, and icet 4.0 for the arrangement", "known_error": "In our tests on 14 alloys of tetrahedral semiconductors, the gap (with spin–orbit coupling, where that was calculated) was on average 0.2 eV narrower than the measured one (mostly at low temperature); outside the nitrides the bowing was on average 0.1 eV off, and usually too small; and six alloys' interaction parameters lay on average 0.03 eV from those fitted to phase diagrams, usually above."}, "notes": ["The distances are means over each shared site's 4 nearest atoms.", "The formation energy is relative to hcp Cd, diamond Ge, diamond Si and black P (measured enthalpies usually start from red P or else from white P, which lies higher)."], "structure": {"cell": {"a": 5.727, "c": 10.652}, "sites": [["Cd", "4a", 0, 0, 0], [{"Ge": 0.5, "Si": 0.5}, "4b", 0, 0, 0.5], ["P", "8d", 0.2898, 0.25, 0.125]], "relaxed_in": "r²SCAN", "starting_structure": "one between the relaxed CdGeP2 and CdSiP2, both begun in the structure of CdGeP2, which is a measured one from the Crystallography Open Database"}, "values": {"band_gap_eV": 2.01, "band_gap_with_spin_orbit_eV": 2.01, "gap_type": "direct", "valence_top_at": "Γ", "conduction_bottom_at": "Γ", "bowing_at_this_x_eV": 0.08, "end_members_gaps_in_this_structure_eV": {"CdGeP2": 1.67, "CdSiP2": 2.01}, "mixing_energy_meV_per_atom": 1.2, "interaction_parameter_eV_per_shared_site": 0.019, "formation_energy_eV_per_atom": -0.229, "density_g_per_cm3": 4.27, "volume_Å3_per_atom": 21.84, "volume_above_vegards_law_percent": 0.0, "mean_nearest_neighbour_distances_Å": {"Ge–P": 2.33, "Si–P": 2.26}}, "ground_state": {"method": "r²SCAN", "program": "dft", "energy_above_hull_meV_per_atom": 1}, "notes_on_the_results": {"notes": ["Two conduction states at Γ cross in this series. One is zinc blende's s-like state, which is the lower of the two in CdGeP2. The cations' order folds the other to Γ from zinc blende's zone boundary, and it's the lower in CdSiP2, whose least gap needn't be at Γ. This cell's edge is the folded one, by an unfolding of its semilocal levels onto zinc blende, with the shift that HSE06 gives them in the end members. So its gap at Γ is direct only by folding, and probably absorbs light weakly. The bowing is taken between the end members' HSE06 gaps to that same state, which are 2.05 eV in CdGeP2 and 2.01 in CdSiP2.", "The structure is the supercell's average, in CdGeP2's symmetry, and the atoms lie up to 0.08 Å from its sites. A learned potential took the relaxation's first steps, and DFT finished it.", "Another structure of this formula, one from our own calculations in space group I-4, lies 1 meV per atom below the crystal, which counts as a tie, and has nearly the same volume."]}, "run_times": {"this_property": ["r²SCAN single point, 3 runs (8 atoms): from 6 s (75 k-points, spin-polarised) to 13 s (128 k-points) on 4 vCPUs (AMD EPYC), summing to 25 s.", "r²SCAN relaxation (8 atoms, 75 k-points, 4 steps): 6 s on 4 vCPUs (AMD EPYC).", "r²SCAN single point with band energies, 2 runs (8 atoms, 75 k-points): 4 s (bands at 3 k-points) and 6 s (bands at 38 k-points) on 4 vCPUs (AMD EPYC).", "The learned potential PET-MAD, first guess at the structure, which DFT may not use (8 atoms): 18 s on 4 vCPUs (AMD EPYC).", "r²SCAN single point, 3 runs (8 atoms): from 7 s (75 k-points, spin-polarised) to 9 s (245 k-points) on 4 vCPUs (AMD EPYC), summing to 24 s.", "r²SCAN relaxation (8 atoms, 75 k-points, 4 steps): 8 s on 4 vCPUs (AMD EPYC).", "r²SCAN relaxation (128 atoms, 2×2×2 k-mesh, 4 steps): 2.0 min on 16 vCPUs (AMD EPYC).", "r²SCAN single point with band energies, 4 runs (8 atoms): from 4 s (16 k-points, bands at 4 k-points) to 9 s (75 k-points, bands at 38 k-points) on 4 vCPUs (AMD EPYC), summing to 25 s.", "r²SCAN single point with band energies (128 atoms, 1 k-point, bands at 1 k-point): 25 s on 16 vCPUs (AMD EPYC).", "The learned potential PET-MAD, relaxations of the shaken end members, with the choice of their supercell (128 atoms): 70 s on 4 vCPUs (Intel Xeon).", "HSE06 single point with band energies, 4 runs (8 atoms, bands at 4 k-points): from 17 s (75 k-points) to 19 s (16 k-points) on 16 vCPUs (AMD EPYC), summing to 72 s.", "icet and the learned potential PET-MAD, search for a special quasirandom structure, and its relaxation to start DFT from (128 atoms): 65 s on 4 vCPUs (Intel Xeon).", "r²SCAN+SOC single point with band energies, 2 runs (8 atoms, 16 k-points, bands at 4 k-points): 9 to 13 s each on 4 vCPUs (AMD EPYC).", "HSE06 single point with unfolded bands (128 atoms, 1 k-point, bands at 1 k-point): 15 min on 32 vCPUs (AMD EPYC).", "HSE06 single point with unfolded bands, 2 runs (8 atoms, 16 k-points, bands at 2 k-points): 1.9 to 2.0 min each on 16 vCPUs (Intel Xeon).", "r²SCAN single point with unfolded bands, 3 runs (bands at 2 k-points): from 7 s (8 atoms, 16 k-points) to 3.0 min (128 atoms, 1 k-point) on 16 vCPUs (Intel Xeon), summing to 3.3 min.", "Together these used 11 vCPU-hours.", "Its runs, timed or not, include those on its pure end members."]}}